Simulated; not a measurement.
{"formula": "In2TiF6", "space_group": "C2/m", "property": "one free layer's structure and bands, and the energy to peel it off the crystal", "method": {"name": "r²SCAN+U+rVV10 (U = 1.4 eV on Ti), with HSE06 for the gap that is marked so", "program": "dft", "known_error": "Layers with moments or a Hubbard U are all but untested against measurement, and in our tests of r²SCAN+rVV10 on others its exfoliation energies lay within the wide scatter of measurements for three crystals and 35% under the one measurement for a fourth, the gaps of 11 monolayers were on average a fifth narrower than tunnelling spectra give on a substrate (which itself narrows them), and the ionisation energies of three dichalcogenides were within 0.15 eV of the usual values on a substrate, so that with the narrow gaps their affinities came out 0.4 to 0.6 eV too large, while wide-gap BN's ionisation energy was 1.5 eV too small. Those tests were all without HSE06."}, "notes": ["Here k is in the reciprocal vectors of the layer's cell.", "The layer's gap and levels depend on the Hubbard U, and on the program: in our tests on three such layers, two programs' gaps differed by 0.03 to 0.5 eV.", "The layer's values leave out spin–orbit coupling.", "The layer was relaxed with about 14 Å of vacuum between its images, keeping its symmetry, and wasn't tested for distortions or unstable vibrations. Its cell is converged to about 0.3% by its stress, with any steps made between relaxations in fixed cells.", "The space group and the ground state are the bulk crystal's, as are the sizes of the errors in the later notes, though their warnings about the method hold for the layer too.", "The remaining notes are on the crystal's structure and ground state.", "In our tests on five chlorides and bromides, the gap in r²SCAN with a U was up to 1.5 eV too narrow. We have tested no fluoride, whose gap may be several eV too narrow."], "caution": "Some of these results are doubtful; see the notes after them.", "structure": {"free_layer": {"layer_group_in_its_standard_setting": "cmmm", "cell": {"a": 4.891, "b": 4.891, "gamma": 97.47}, "columns": ["element", "x", "y", "height_Å"], "atoms": [["In", 0.5, 0.5, -2.088], ["In", 0.5, 0.5, 2.088], ["Ti", 0.0, 0.0, 0.0], ["F", 0.1773, 0.8227, -1.33], ["F", 0.8227, 0.1773, -1.33], ["F", 0.2954, 0.2954, 0.0], ["F", 0.7046, 0.7046, 0.0], ["F", 0.1773, 0.8227, 1.33], ["F", 0.8227, 0.1773, 1.33]], "relaxed_in": "r²SCAN+U+rVV10 (U = 1.4 eV on Ti)"}, "bulk_crystal": {"cell": {"a": 6.455, "b": 7.34, "c": 6.863, "beta": 110.77}, "sites": [["In", "4i", 0.3517, 0, 0.673], ["Ti", "2a", 0, 0, 0], ["F", "4i", 0.3006, 0, 0.018], ["F", "8j", 0.0617, 0.1777, 0.2073]], "relaxed_in": "r²SCAN+U+rVV10 (U = 1.4 eV on Ti)", "starting_structure": "a calculated one from the Alexandria database"}}, "values": {"exfoliation_energy_meV_per_Å2": 14.7, "exfoliation_energy_meV_per_atom": 39, "layer_band_gap_eV": 2.43, "layer_gap_is_direct": true, "layer_valence_top_at": "k = (0.5, −0.5)", "layer_conduction_bottom_at": "k = (0.5, −0.5)", "layer_band_gap_hse06_eV": 3.18, "layer_ionisation_energy_eV": 6.13, "layer_electron_affinity_eV": 3.7, "layer_magnetic_order": "none", "layer_thickness_between_outermost_nuclei_Å": 4.18, "layer_strain_when_freed_percent": {"least": 0.0, "greatest": 0.2}, "layer_spacing_in_the_crystal_Å": 6.42, "shortest_contact_between_layers_Å": 3.34}, "ground_state": {"method": "r²SCAN+U+rVV10", "program": "dft", "energy_above_hull_meV_per_atom": 29, "magnetic_order": "none"}, "notes_on_the_results": {"notes": ["Where the edges lie is less sure than the gap, since other valleys may come close.", "In HSE06, by the DFT code, at the same positions and without spin–orbit coupling, the layer's gap is 3.18 eV, direct or nearly so. The crystal's gap in HSE06 is 2.10 eV.", "The shortest contact between the crystal's layers is In–F, which may be partly a chemical bond, unlike those in the van der Waals crystals of our tests.", "The remaining notes are on the crystal's structure and ground state.", "An estimate puts this formula's other structure higher. It rests on a stored DFT result in the DFT code's r²SCAN+U, shifted by a fit to the scale of the DFT code's r²SCAN+U+rVV10. Only the shift depends on a structure that a learned potential relaxed."]}, "run_times": {"this_property": ["r²SCAN+U+rVV10 single point, 5 runs (9 atoms): from 6 s to 11 s (both of those: 25 k-points, cell with vacuum) on 4 vCPUs (AMD EPYC), summing to 41 s.", "r²SCAN+U+rVV10 relaxation in a fixed cell, 4 runs (9 atoms, 25 k-points, cell with vacuum): from 5 s (3 steps) to 9 s (5 steps) on 16 vCPUs (AMD EPYC), summing to 29 s.", "r²SCAN+U+rVV10 single point with band energies (9 atoms, 25 k-points, bands at 44 k-points, cell with vacuum): 6 s on 16 vCPUs (AMD EPYC).", "r²SCAN+U+rVV10 single point with band energies (9 atoms, 25 k-points, bands at 4 k-points, cell with vacuum): 7 s on 4 vCPUs (AMD EPYC).", "HSE06 single point with band energies, 2 runs (9 atoms): 17 s (30 k-points, bands at 2 k-points) and 21 s (147 k-points, bands at 5 k-points) on 16 vCPUs (AMD EPYC).", "Together these used 23 vCPU-minutes."]}}